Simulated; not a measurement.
{"formula": "BaMg6Au4", "space_group": "P-6m2", "property": "Mössbauer parameters", "of": {"nucleus": "197Au"}, "method": {"name": "r²SCAN", "program": "dft", "known_error": "Those of linear gold(I) were 11 to 38% too small, and those of square-planar gold(III) up to 1.9 mm/s off, most of all where the measured one is near zero."}, "notes": ["Spin–orbit coupling is left out, which can move the gradients at and beside Au. In our tests it moved some heavy elements' by next to nothing, and Bi's in Bi₂Se₃ by over half.", "The line was fitted to shifts from −1.47 to +2.45 mm/s, so one outside that range may be further off."], "caution": "Some of these results are doubtful; see the notes after them.", "structure": {"cell": {"a": 7.936, "c": 4.366}, "sites": [["Ba", "1a", 0, 0, 0], ["Mg", "3j", 0.5337, 0.4663, 0], ["Mg", "3k", 0.2048, 0.7952, 0.5], ["Au", "1c", "1/3", "2/3", 0], ["Au", "3k", 0.7986, 0.2014, 0.5]], "relaxed_in": "r²SCAN", "starting_structure": "a calculated one from the Alexandria database"}, "values": {"sites": {"Au1": {"isomer_shift_mm_per_s": null, "quadrupole_splitting_mm_per_s": -0.46, "Vzz_1e21_V_per_m2": -4.34, "asymmetry": 0, "Vzz_axis": "along c"}, "Au2": {"isomer_shift_mm_per_s": null, "quadrupole_splitting_mm_per_s": 0.39, "Vzz_1e21_V_per_m2": 3.7, "asymmetry": 0.12, "Vzz_axis": "along c"}}}, "ground_state": {"method": "r²SCAN", "program": "dft", "energy_above_hull_meV_per_atom": 3, "magnetic_order": "none"}, "notes_on_the_results": {"notes": ["The parameters are for atoms at rest. Velocities are for the γ ray of 77.3 keV. The splitting has the sign of eQVzz, for the ground level's tabulated quadrupole moment Q of +547 mb (Stone, IAEA, INDC(NDS)-0833, 2021). A site's number counts its element's sites in the structure's order.", "At Au1 the isomer shift comes out as +6.23 mm/s.", "At Au1, a coarser mesh of k-points changes the quadrupole splitting by 0.11 mm/s.", "At Au2 the isomer shift comes out as +5.55 mm/s.", "At Au2, a coarser mesh of k-points changes the quadrupole splitting by 0.06 mm/s.", "By Löwdin's projections in the DFT code, Au1's d orbitals hold 9.82 electrons, and dxy + dx²−y² − (dxz + dyz)/2 − dz² is 0.00, with z along the axis of Vzz; Au2's d orbitals hold 9.81 electrons, and dxy + dx²−y² − (dxz + dyz)/2 − dz² is 0.00, with z along the axis of Vzz. These counts move charge from anions to cations, so they compare only between sites with like neighbours, and to about 0.03 electron. A positive imbalance makes Vzz more positive, but uneven p orbitals, which aren't counted, often outweigh it.", "The isomer shift is against a source in Pt, from the density at the nucleus by a straight line that is fitted to the measured shifts of 12 sites. It misses those by nearly a fifth of their range, so the shift isn't given as a value."]}, "run_times": {"this_property": ["r²SCAN single point with electric field gradients (11 atoms, 960 k-points): 84 s on 4 vCPUs (Intel Xeon).", "r²SCAN single point with electric field gradients on a coarser k-mesh as a check (11 atoms, 539 k-points): 71 s on 4 vCPUs (Intel Xeon).", "r²SCAN single point (11 atoms, 539 k-points): 46 s on 4 vCPUs (AMD EPYC).", "Together these used 13 vCPU-minutes."]}}